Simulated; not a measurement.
{"formula": "MgNi2O4", "space_group": "Pbcm", "property": "magnetic ground state among collinear orders", "method": {"name": "r²SCAN+U (U = 2.4 eV on Ni)", "program": "dft", "known_error": "On oxides and halides with a U in our tests, it told rightly whether a magnet has a net moment or is an antiferromagnet in 158 of 184, missed measured ordered moments by 0.3 μB on average, and gave an order to 10 of 11 that really have none. Its competing phases and elements may have used any of our builds. Put on one zero, their energies agreed within 0.13 meV per atom in nine of ten, but about one magnetic run in fifty ended in another state."}, "notes": ["The moments are spins alone, and a site's is that within a sphere whose radius is about 0.4 of its atom's shortest bond.", "A label such as O1 counts that element's sites, in the structure's order."], "caution": "Some of these results are doubtful; see the notes after them.", "values": {"magnetic_order": "ferromagnetic", "kind_of_order_is_decided_in_this_method": false, "net_moment_μB_per_formula_unit": 2.0, "magnetisation_T": 0.37, "site_moments_μB": {"Ni": 1.03, "O1": -0.07, "O2": -0.09}, "list_of_orders": [{"order": "parallel spins", "energy_meV_per_magnetic_atom": 0}, {"order": "spins opposed in all of the Ni–Ni pairs at 2.83 Å, none at 2.87 Å, none at 2.89 Å, all at 3.32 Å and none at 4.08 Å", "energy_meV_per_magnetic_atom": 0.1}, {"order": "spins opposed in half of the Ni–Ni pairs at 2.83 Å, none at 2.87 Å, none at 2.89 Å, half at 3.32 Å and none at 4.08 Å", "energy_meV_per_magnetic_atom": 1.0}, {"order": "spins opposed in none of the Ni–Ni pairs at 2.83 Å, all at 2.87 Å, all at 2.89 Å, all at 3.32 Å and none at 4.08 Å", "energy_meV_per_magnetic_atom": 1.1}, {"order": "spins opposed in none of the Ni–Ni pairs at 2.83 Å, none at 2.87 Å, all at 2.89 Å, all at 3.32 Å and all at 4.08 Å", "energy_meV_per_magnetic_atom": 24}]}, "structure": {"cell": {"a": 2.89, "b": 9.405, "c": 9.24}, "sites": [["Mg", "4d", 0.2175, 0.1451, 0.25], ["Ni", "8e", 0.2687, 0.6136, 0.5701], ["O", "4c", 0.1641, 0.25, 0], ["O", "4d", 0.2826, 0.795, 0.25], ["O", "8e", 0.2756, 0.527, 0.1132]], "relaxed_in": "r²SCAN+U (U = 2.4 eV on Ni)", "starting_structure": "a calculated one from the Materials Project"}, "ground_state": {"method": "r²SCAN+U", "program": "dft", "energy_above_hull_meV_per_atom": 73}, "notes_on_the_results": {"notes": ["By their coarse meshes of k-points, the list's energies can be several meV off.", "Another structure of this formula, one from our own calculations in space group Imma, lies 70 meV per atom below the crystal.", "The magnetic order is undecided, since the lowest states are too close to rank with confidence. One of them has opposed spins and no net moment, and the values are for another. The pairs that O bridges at over 140° are Ni–O–Ni at 4.08 Å (172°).", "This is the lowest state found from 42 collinear starts. The list's distances and energies, per Ni, are from rougher runs with fewer k-points, on the structure relaxed from parallel spins. With the two compared states relaxed and with the full k-points, the best other state lies within 0.1 meV per Ni of it. The list leaves out further states, from +1.2 up.", "The electrons with a U may settle in several states, and this is the lowest that a search found in this cell.", "It is a half-metal, with its gap in the minority spin.", "The crystal comes out as a metal with its U, which suits insulators: a U favours moments, and an order of charges or orbitals that would open a gap can be missed."]}}